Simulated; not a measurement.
{"step": "RhCl3* → RhCl2* + Cl*", "covered_by": "H*, 12 in the cell, or 11.9 a nm²", "face": "Rh(111)", "about": "Part of a network of reactions for the thermal atomic layer deposition of Rh on itself. The slab was cut from the crystal at rev-vdW-DF2's lattice (a = 3.811 Å), and is 6.6 Å thick, with its lowest 50% of atoms held. In rev-vdW-DF2's tests of this slab with Cl, CO and an adatom, a finer k-mesh than the energies' moved an energy of adsorption by up to 0.01 eV (0.6%), a wider cell (where the site was the same) by 0.04 eV (2.1%), and more held layers by 0.06 eV (3.0%), where the percentages are of those energies' mean size. The clean slab has no moment in rev-vdW-DF2, but r²SCAN+rVV10 has a magnetic state that is 3 meV an atom lower, which isn't used.", "method": "Plane-wave PAW DFT in our DFT code. rev-vdW-DF2 made the structures and vibrations, from starts that learned potentials proposed, and r²SCAN+rVV10, optB88-vdW and RPBE are single points on those structures. optB88-vdW is close kin to rev-vdW-DF2, so their agreement shows little. RPBE has no dispersion, so it binds large fragments too weakly, to the slab and to each other. A star marks what is adsorbed. Energies are electronic, with no zero-point energy unless they say so. PET-MAD ran with D3 dispersion. The slab is Rh64, with its lowest 32 atoms held, in a cell of 1.01 nm² by 25 Å, with a dipole correction. Its k-mesh is 2×2 shifted for structures and 3×3 shifted for energies, which are extrapolated from a Gaussian smearing of 0.2 eV. Each energy had a search for lower electronic states. rev-vdW-DF2's also tested for a magnet, and the other methods have spin only where it found one. In a bond or a structure the slab's atoms are marked (s) and the layer's (l), and z is from the slab's highest atom under the layer alone. Atoms count as bonded within 1.22 times the sum of their covalent radii plus 0.1 Å, and hollows of different stacking aren't told apart. Wavenumbers are with the slab held still, so by the reduced mass the stretch of a bond to one of its atoms is too low, by up to about half where that atom is much the lighter. The layer is held still too, so the stretch of a heavy atom's bond to one of its light atoms can be several times too low. The layer's copies are spectators, and whatever the equation names is added to them. Every structure has that same count, which stay whole on the slab but are arranged anew, and its energy is taken against the layer alone, as its own search arranged it, which needn't be the lowest way. What is added can squeeze the spectators into the rest of a small cell, which can cost more than on a wide face at this coverage. Only a metal atom that is added, bare or in a complex, may bond to spectators, and not if one of its ligands is their like. Any other bond to one counts as another species, and so as another step. Whether such a layer would form, or last at a process's temperature, isn't tested here. Each reactant and product is at its lowest found, in a cell of its own with the whole layer. But RhCl3* was sought by landing the free molecule, so a lower form may lie behind a barrier. A path may pass through such a form, and the values still count from the given one.", "the_layer_alone_in_rev-vdW-DF2": {"copies_by_their_bonds": {"H to 3 Rh": 12}}, "search": "The learned potential PET-MAD began 18 scans and 40 guesses with the bonds half made, tried tops in 80 further arrangements of the spectators, and refined the lowest. DFT tried 3 of its lowest paths, and a lower one may exist. Moves between sites, of the spectators too, are taken to be faster than the step.", "known_errors": ["Against 15 barriers of small molecules on Ru, Rh, Ir and NiAl, derived from measurements (three are those of functionals that match molecular beams, one of them RPBE), the mean absolute error was 0.41 eV (46% of the mean size) in rev-vdW-DF2, 0.50 (55%) in r²SCAN+rVV10, 0.35 (39%) in optB88-vdW and 0.16 (18%) in RPBE. On average rev-vdW-DF2 put the 7 from the gas 0.56 eV (77%) too low, the 5 splittings on the surface 0.29 eV (31%) too low and the 3 recombinations 0.28 eV (22%) too high. In rev-vdW-DF2, 29 differences between them of over 0.2 eV (0.87 on average) were 58% off, and 86% had the right sign. So rev-vdW-DF2 missed our pass mark (0.2 eV and 25%, with differences under 50% off and 85% right in sign). RPBE met it. Trends between faces are barely tested. No measured case had a halogen, a precursor or a large ligand, or was on Mo or a silicide.", "In all 26 whole reactions that were checked against tabulated enthalpies (of metal halides, carbonyls and RuO₄), all four methods put the way from the gaseous precursor to the film too far uphill, by a mean 1.6 to 1.9 eV a molecule (47% to 57% of the mean size). Their spread doesn't show this error, and how it's shared among the steps is unknown.", "That check is of clean faces. Among spectators only two values were checked, water's binding among O on Ru and CO's barrier to burning among O on Rh (with 0.44 of a layer, against the measured 0.5), and the mean absolute error was 0.18 eV (20% of the mean size) in rev-vdW-DF2, 0.33 (37%) in r²SCAN+rVV10, 0.18 (21%) in optB88-vdW and 0.27 (30%) in RPBE. These are too few for a pass.", "A lower arrangement may exist. A fragment that is no step's reactant has seldom had such a start.", "Of 161 random states and tops on covered faces, a search twice as long from another seed found one lower by over 0.1 eV for 29 (18%), by 1.12 eV at most, and only a higher one for 25. It found one for 1 of the 2 that had none.", "In 14 random cases with no spin in the narrower cells, VASP's r²SCAN+rVV10 gave the saddles' heights over their two ends within 0.008 eV of this program's on average (1.0% of their mean size), and 0.04 eV at worst."], "outcome": "The top is a saddle that was converged on DFT's forces, with a negative curvature along its mode. DFT relaxations from its two sides gave the structures before and after it. Those could stop at 0.05 eV/Å, so either may be a shelf and no true minimum.", "top_above_the_reactants_eV": {"covered": {"rev-vdW-DF2": 0.26, "r²SCAN+rVV10": 0.26, "optB88-vdW": 0.27, "RPBE": 0.25, "range": "0.02 eV, 8% of their mean size (0.01 eV without RPBE)"}, "clean": {"rev-vdW-DF2": 0.36, "r²SCAN+rVV10": 0.28, "optB88-vdW": 0.37, "RPBE": 0.42}}, "top_above_the_free_molecule_eV": {"covered": {"rev-vdW-DF2": -3.52, "r²SCAN+rVV10": -3.8, "optB88-vdW": -3.48, "RPBE": -1.61, "range": "2.19 eV, 71% of their mean size (0.32 eV without RPBE)", "signs": "agree"}, "clean": {"rev-vdW-DF2": -4.56, "r²SCAN+rVV10": -5.04, "optB88-vdW": -4.51, "RPBE": -2.68}}, "rise_of_the_top_from_the_clean_face_eV": {"rev-vdW-DF2": 1.04, "r²SCAN+rVV10": 1.24, "optB88-vdW": 1.03, "RPBE": 1.07, "range": "0.21 eV, 19% of their mean size (0.21 eV without RPBE)", "signs": "agree"}, "entrance": "PET-MAD pressed the molecule through the layer onto the slab and lifted it off in several ways, and DFT relaxed only the highest point of the lowest one or two, with the height of its centre held and springs that keep its bonds from stretching far, which can raise it. A point whose layer then moved by over 0.8 Å is passed over, so the easiest way in may be lower. It lay 2.4 Å from the slab, and at -1.82 eV against the free molecule in rev-vdW-DF2. So no clear barrier over the gas was seen, but the potential may hide one further in.", "rates": {"about": "By transition-state theory, at kT/h over the highest in free energy of the top and the two sides, with no tunnelling, diffusion or count of equivalent paths. Where two fragments meet, a constant is per site, and is to be multiplied by both coverages. The adsorbate's atoms vibrate harmonically on a rigid slab, with imaginary modes and those under 50 cm⁻¹ raised to that, which understates the entropy of what is loosely bound. They leave out the layer's own vibrations and the entropy of its arrangements. The products apart have no energy here, so no rise to them is counted.", "°C": [200, 300, 400], "forward": {"rev-vdW-DF2_zero_point_change_to_the_top_eV": -0.01, "rev-vdW-DF2_prefactor_over_the_top_at_300_°C_per_s": "3.8e+12", "log10_rate_constant_per_s": {"rev-vdW-DF2": [9.8, 10.3, 10.7], "r²SCAN+rVV10": [9.9, 10.4, 10.7], "optB88-vdW": [9.8, 10.3, 10.7], "RPBE": [10.0, 10.5, 10.8], "range": [0.2, 0.2, 0.1], "range_without_RPBE": [0.1, 0.1, 0.0]}}, "from_the_gas": {"about": "Of an ideal gas that is trapped at every collision, and then either leaves or takes this step, on 15 sites a nm². It assumes a free way to where the path begins, which may be a ready hole in the layer, so the real chance may be orders of magnitude lower.", "collisions_per_site_and_s_at_10_Pa": [5600.0, 5100.0, 4700.0], "log10_chance_per_collision_if_the_way_in_is_free": {"rev-vdW-DF2": [0.0, 0.0, 0.0], "r²SCAN+rVV10": [0.0, 0.0, 0.0], "optB88-vdW": [0.0, 0.0, 0.0], "RPBE": [0.0, 0.0, 0.0], "range": [0.0, 0.0, 0.0], "range_without_RPBE": [0.0, 0.0, 0.0]}}}, "in_rev-vdW-DF2": {"apart": {"RhCl3*": "Rh to 3 Rh; Cl to 1 Rh (×3)"}, "along_the_path": {"before": {"eV_against_the_top_on_the_structures_mesh": -0.27, "parting_Rh1–Cl2_Å": 2.34, "bonded": "Rh to 3 Rh; Cl to 1 Rh (×3)"}, "top": {"eV_against_the_top_on_the_structures_mesh": 0.0, "parting_Rh1–Cl2_Å": 3.12, "bonded": "Rh to 3 Rh; Cl to 1 Rh (×3)"}, "after": {"eV_against_the_top_on_the_structures_mesh": -0.19, "parting_Rh1–Cl2_Å": 4.19, "bonded": "Rh to 3 Rh; Cl to 3 Rh; Cl to 1 Rh (×2)"}}, "at_the_top": {"bonds_to_the_slab_Å": {"Rh1–Rh(s)": [2.54, 2.62, 2.63], "Cl2–Rh(s)": [2.37], "Cl3–Rh(s)": [2.54], "Cl4–Rh(s)": [2.53]}, "own_bonds_Å": {"Rh1–Cl3": 2.28, "Rh1–Cl4": 2.28}, "bader_charge_e": -0.71, "bader_charges_e": {"Rh1": 0.41, "Cl2": -0.4, "Cl3": -0.36, "Cl4": -0.36}, "work_function_eV": {"the_layer_alone": 5.45, "with_it": 5.67}, "wavenumbers_cm-1": "84i 63 82 85 95 103 139 148 168 235 273 303", "to_the_nearest_spectators_Å": ["Cl3–H(l) 2.60", "Cl4–H(l) 2.63", "Cl2–H(l) 2.72"], "structure_Å": "Rh1 0.00 0.00 2.03; Cl2 -3.00 0.81 2.21; Cl3 -0.28 -2.22 2.51; Cl4 1.75 1.39 2.49; Rh(s) -1.38 -0.66 -0.09; Rh(s) 1.26 -0.67 -0.08; Rh(s) -0.08 1.62 -0.05; Rh(s) -2.77 1.63 0.01; Rh(s) -0.08 -2.98 0.10; Rh(s) 2.59 1.64 0.11; H(l) -1.52 -3.89 0.95; H(l) 2.65 3.32 0.95; H(l) -2.71 -1.55 0.90"}}, "notes": ["On the clean face, the saddle's mode hardly changes the reacting Rh–Cl distance, so it's mainly another motion, such as a turn, a slide or an approach to the slab."], "doubts": ["Some of these results are doubtful; see the notes after them."], "notes_on_the_results": {"doubts": ["In rev-vdW-DF2 2 of 5 starts of RhCl3* on the clean face didn't stay as they were. The lowest of those became RhCl2* + Cl*, 0.22 eV below the given state, which may be short-lived.", "On PET-MAD 87 of 112 starts of RhCl3* on the clean face broke up, so it may split as it lands. Its state is only the lowest that stayed whole."]}, "run_times": ["a search for a fragment's layers with the learned potential PET-MAD (88 atoms): 686 s on 16 vCPUs (AMD EPYC).", "anneals by molecular dynamics, and relaxations with a learned potential, and not DFT (76 atoms): 61 s on one shared H100.", "relaxations with a learned potential, and not DFT (76 atoms): 1 s on one shared H100.", "rev-vdW-DF2 relaxation of a slab in our DFT code, 4 runs (76 atoms): 27 to 31 s each on 16 vCPUs (AMD EPYC).", "rev-vdW-DF2 single point on a slab in our DFT code, with a search for lower electronic states, 4 runs (76 to 80 atoms): 24 to 1,042 s each on 16 vCPUs (AMD EPYC, Intel Xeon).", "a search for a fragment's poses with the learned potential PET-MAD (68 atoms): 788 s on 16 vCPUs (AMD EPYC).", "a search for a step's saddles with the learned potential PET-MAD, 2 runs (68 to 80 atoms): 606 to 1,495 s each on 16 vCPUs (AMD EPYC, Intel Xeon).", "a search for a fragment's poses among spectators with the learned potential PET-MAD (80 atoms): 565 s on 16 vCPUs (AMD EPYC).", "rev-vdW-DF2 search for a saddle and its ends in our DFT code, with the learned potential PET-MAD choosing the steps (80 atoms): 707 s on 16 vCPUs (AMD EPYC).", "r²SCAN+rVV10 single point on a slab in our DFT code, with a search for lower electronic states, 2 runs (76 to 80 atoms): 126 to 164 s each on 16 vCPUs (AMD EPYC).", "optB88-vdW single point on a slab in our DFT code, with a search for lower electronic states, 2 runs (76 to 80 atoms): 32 to 105 s each on 16 vCPUs (AMD EPYC, Intel Xeon).", "RPBE single point on a slab in our DFT code, with a search for lower electronic states, 2 runs (76 to 80 atoms): 39 to 100 s each on 16 vCPUs (AMD EPYC, Intel Xeon).", "rev-vdW-DF2 force constants of an adsorbate by finite differences in our DFT code (80 atoms): 524 s on 16 vCPUs (Intel Xeon)."]}